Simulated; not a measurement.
{"formula": "Na2Sm2Ti3O10", "space_group": "I4/mmm", "property": "effective masses", "method": {"name": "r²SCAN without spin–orbit coupling or phonons, as the bare bands' conductivity masses, averaged over each edge's carriers at 300 K", "program": "Our DFT code and BoltzTraP2 26.3.1", "known_error": "We have no test with 4f electrons in the core, and in our tests against HSE06 with spin–orbit coupling, r²SCAN's mean masses were 8% off for the electrons of 12 semiconductors and 13% off for the holes of nine, which were mostly too light."}, "notes": ["A carrier's mass is the harmonic mean over directions.", "The distance to the next band is the least at one k-point, among the states within 0.1 eV of the edge.", "Real 4f levels, which are left out, can lie within the gap, and then take the place of a band edge.", "Values are capped at 50 mₑ. A heavier mass is only rough, and the interpolation's noise can make it far too light.", "Coordinates of k are in the reciprocal axes of the conventional cell.", "The remaining notes are on the crystal's structure and ground state.", "Sm is calculated as trivalent, with its 4f electrons held in the core, so their moment and levels are left out. Its PAW file is pslibrary's, regenerated with an added f projector that was set by agreement with VASP.", "Sm's empty 4f level may really lie below the conduction band, and narrow the gap.", "The gap in r²SCAN is usually too narrow, unless a real 4f level lies inside it."], "structure": {"cell": {"a": 3.802, "c": 28.394}, "sites": [["Na", "4e", 0, 0, 0.288], ["Sm", "4e", 0, 0, 0.4247], ["Ti", "2a", 0, 0, 0], ["Ti", "4e", 0, 0, 0.1464], ["O", "4c", 0, 0.5, 0], ["O", "4e", 0, 0, 0.0674], ["O", "4e", 0, 0, 0.2079], ["O", "8g", 0, 0.5, 0.131]], "relaxed_in": "r²SCAN", "starting_structure": "a calculated one from the Materials Project"}, "values": {"electron_mass_mₑ": 0.63, "electron_masses_by_direction_mₑ": {"in the ab plane": 0.42, "along c": "over 50"}, "electron_density_of_states_mass_mₑ": 1.2, "effective_density_of_conduction_states_at_300_K_per_cm3": 3.1e+19, "conduction_bottom_at": "Γ", "distance_to_the_next_conduction_band_eV": 0.16, "hole_mass_mₑ": 3.0, "hole_masses_by_direction_mₑ": {"in the ab plane": 2.0, "along c": 36}, "hole_density_of_states_mass_mₑ": 4.8, "effective_density_of_valence_states_at_300_K_per_cm3": 2.7e+20, "valence_top_at": "zone-boundary point k = (0.5, 0.5, 0)", "distance_to_the_next_valence_band_eV": 0.0}, "ground_state": {"method": "r²SCAN", "program": "our DFT code", "energy_above_hull_meV_per_atom": 46, "magnetic_order_without_4f_moments": "none"}, "notes_on_the_results": {"notes": ["Electrons, whose edge lies at Γ: 0.42 mₑ in the ab plane and over 71000 along c, with a harmonic mean of 0.63. Their density-of-states mass, with all bands and valleys, is 1.15 mₑ. At the edge's own wavevector, the next band lies 0.19 eV higher. Among the states within 0.1 eV of the edge, that vertical distance falls to about 0.16 eV."]}, "run_times": {"this_property": ["Our DFT code, r²SCAN single point with band energies, 2 runs (17 atoms, 49 k-points): 8 s (bands at 1 k-point) and 13 s (bands at 35 k-points) on 4 vCPUs (AMD EPYC).", "Our DFT code, r²SCAN single point with band energies, 5 runs (17 atoms, 49 k-points): from 8 s (bands at 83 k-points) to 17 s (bands at 320 k-points) on 16 vCPUs (AMD EPYC), summing to 61 s.", "BoltzTraP2, band interpolation and Boltzmann transport (17 atoms, 6 bands, 424 irreducible k-points): 11 s on 4 vCPUs (Intel Xeon).", "Together these used 18 vCPU-minutes."]}}